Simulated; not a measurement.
{"formula": "Mg8Sn3Ge", "space_group": "Pm-3m", "property": "refractive index and optical absorption", "method": {"name": "r²SCAN by independent particles, moved to HSE06's gap, without excitons, local fields, phonons or spin–orbit coupling", "program": "dft", "known_error": "In our test on PbTe, whose gap spin–orbit coupling nearly closes, this method falsely made it a solar cell of 28% efficiency."}, "notes": ["The remaining notes are on the crystal's structure and ground state.", "The ground state's two gaps alone don't show whether spin–orbit coupling has inverted the bands.", "With spin–orbit coupling a gap in r²SCAN is usually too narrow, unless the bands are inverted, so it needn't be nearer the real one than the gap without."], "caution": "Some of these results are doubtful; see the notes after them.", "values": {"refractive_index_at_long_wavelengths": 3.93, "electronic_permittivity": 15.4, "refractive_index_at_589_nm": 5.63, "abbe_number": null, "onset_of_direct_absorption_at_1_per_μm_eV": 1.57, "onset_above_band_gap_eV": 1.2, "onset_of_direct_absorption_at_10_per_μm_eV": 2.16, "direct_absorption_at_589_nm_per_μm": 7.6, "efficiency_of_an_ideal_solar_cell_0.5_μm_thick_by_direct_absorption_percent": 4.5}, "structure": {"cell": {"a": 6.665}, "sites": [["Mg", "8g", 0.2449, 0.2449, 0.2449], ["Sn", "3c", 0, 0.5, 0.5], ["Ge", "1a", 0, 0, 0]], "relaxed_in": "r²SCAN", "starting_structure": "a calculated one from the Alexandria database"}, "ground_state": {"method": "r²SCAN", "program": "dft", "energy_above_hull_meV_per_atom": 12, "magnetic_order": "none"}, "notes_on_the_results": {"notes": ["Spin–orbit coupling takes much of HSE06's gap, so this spectrum, which lacks it, may be far from the real one.", "Every transition is moved up by 0.01 eV, which makes the least direct gap 0.37 eV, as in HSE06. That is also its band gap.", "The transition across r²SCAN's least direct gap, at Γ, is weak: its Kane energy 2|p|²/m is 0.26 eV, as a mean over polarisations. Several states lie at each end, and the Kane energy is summed over those at one end. The first transition at that point whose mean Kane energy is 1 eV or more lies 1.67 eV higher.", "Direct absorption that is under 1 per μm, but can still matter in a thick piece, begins at the least direct gap of 0.37 eV.", "Up to 7 eV, the mean ε₂, smoothed by 0.1 eV, has a peak of 62 at 2.8 eV.", "Light of 589 nm lies above the direct gap, so the index there is the real part of a complex one, which we haven't tested and which can change fast with the wavelength. The index rises by 3.0582 from 656 to 486 nm, for an Abbe number of 1.5, which doesn't count, since the crystal absorbs at or near those wavelengths.", "Sunlight (AM1.5G) offers 67.3 mA/cm² above the band gap of 0.37 eV, of which a film 500 nm thick on a mirror, with no reflection at its front, absorbs 40.6. With only the radiative loss of a perfect absorber with that gap, a film's efficiency would be 4.5%.", "Spin–orbit coupling, which is left out, narrows the least direct gap by 0.15 eV, and may move the onsets by as much. The absorption at 589 nm could then be much stronger. A solar cell's efficiency could be far from this one.", "Spin–orbit coupling may invert these bands, which would make this spectrum's edge false.", "The onsets share the error of HSE06's gap. In our tests on 27 semiconductors to which it gave under 1 eV, HSE06 missed the measured gap by 0.2 eV on average.", "The remaining notes are on the crystal's structure and ground state.", "In r²SCAN, a gap as narrow as this crystal's is often half the real one, or less."]}, "run_times": {"this_property": ["HSE06 single point (12 atoms, 54 k-points): 11 s on 16 vCPUs (AMD EPYC).", "r²SCAN single point with independent-particle optics (12 atoms, 108 k-points, 123 bands, k·p interpolation between the k-points): 53 s on 4 vCPUs (AMD EPYC).", "r²SCAN single point with independent-particle optics (12 atoms, 108 k-points, 1 k-point for the optics, 16 empty bands): 12 s on 4 vCPUs (AMD EPYC).", "Together these used 7.3 vCPU-minutes."]}}